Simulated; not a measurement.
{"material": "amorphous Ti₇₂Ta₁₄Te₁₄ oxide", "family": "optical oxide films and glasses", "design": {"base": "Ti", "second": "Ta", "second_percent": 14, "third": "Te", "third_percent": 14, "fourth": null, "fourth_percent": 0}, "nominal_atomic_percent": {"O": 67.43, "Ta": 4.56, "Te": 4.56, "Ti": 23.45}, "method": "One cell of this glass, which learned potentials quenched from the melt and DFT then relaxed. One cell's values scatter about the glass's. Springs kept the hot anions from pairing. So fast a quench leaves more disorder than a real glass has, and the composition may really crystallise or unmix. VASP then calculated the cells in r²SCAN+rVV10 at one k-point, without spin. A cell counts as relaxed if no force is over 0.15 eV/Å. A learned potential proposes how the ions follow a strain or a field, and directions in which it slides are pinned. That can leave one cell's modulus a fifth too high. The moduli are Voigt's averages, an upper bound. Neighbours are counted within 1.32 times the cation's usual distance to its three nearest anions, and their means are over the cations. The mean bond length averages each kind of bond's median. The formation energy is from the elements' crystals and molecules, whose runs had their own cutoff and k-meshes, with no correction. The electrons' responses are plain r²SCAN's. The spectrum is of independent electrons on a finer mesh, with the empty bands raised by HSE06's shift. Tauc's line is fitted where α is 30,000 to 200,000 per cm, and no gap is given where it ends well below the cells' lowest transitions. The index is at 633 nm, from ε∞ in a finite field, with that spectrum's dispersion.", "check_against_measurements": {"summary": "Against measurements on dense films and bulk glasses of oxides and oxynitrides, this method's mean error, and its root-mean-square error in a change, were: density 1% low and 5% (45 cases); Young's modulus 18% low and 21% (29 cases); index 1% high and 3% (34 cases); dielectric constant κ 3% low and 37% (76 cases); Tauc gap 13% low and 23% (31 cases, and 1 with no value). Over amorphous materials of all sorts, they were 1% high and 2% for 50 bond lengths, and 1% high and 13% for 53 coordination numbers. No formation energy or thermal conductivity was compared.", "properties": {"density": {"bar": "met", "least_change_taken_as_resolved": "12%"}, "Young's modulus": {"bar": "missed, with an error in a change of 21% (23% among films), against a bar of 11% and 64% for predicting no change", "least_change_taken_as_resolved": "26%"}, "refractive index": {"bar": "missed, with an error in a change of 4.1% among films, against a bar of 3.5% and 19% for predicting no change", "least_change_taken_as_resolved": "7%"}, "dielectric constant κ": {"bar": "missed, with an error in a change of 37% (45% among films), against a bar of 15% and 90% for predicting no change", "least_change_taken_as_resolved": "57%"}, "Tauc gap": {"bar": "missed, with an error in a change of 23%, against a bar of 9% and 39% for predicting no change", "least_change_taken_as_resolved": "26%"}, "mean bond length": {"bar": "missed, with an error in a change of 2.7% among films, against a bar of 2% and 22% for predicting no change", "least_change_taken_as_resolved": "4%"}, "mean coordination number": {"bar": "missed, with an error in a change of 13% (15% among films), against a bar of 10% and 69% for predicting no change", "least_change_taken_as_resolved": "17%"}}}, "atoms_in_the_cell": {"O": 68, "Ta": 4, "Te": 5, "Ti": 24}, "density_g_per_cm3": 4.554, "youngs_modulus_gpa": 104.351, "mean_coordination": 5.242, "mean_bond_length_angstrom": 1.933, "formation_energy_ev_per_atom": -2.948, "static_dielectric_constant": 24.027, "refractive_index": 2.272, "tauc_gap_ev": 4.064, "bulk_modulus_gpa": 81.022, "shear_modulus_gpa": 40.593, "electronic_dielectric_constant": 4.872, "hse06_gap_between_levels_at_gamma_ev": 4.106, "failures": [], "structure_from_the_learned_potential": {"cubic_cell_side_angstrom": 10.92, "positions_angstrom": {"O": [[5.064, 2.103, 8.21], [7.769, 1.538, 2.092], [10.476, 1.821, 5.013], [1.921, 8.162, 4.511], [6.502, 6.517, 0.231], [6.305, 5.066, 9.092], [3.578, 4.128, 7.563], [2.496, 10.033, 1.013], [1.92, 5.267, 1.002], [8.851, 5.708, 2.217], [10.715, 7.493, 3.212], [9.716, 5.081, 5.413], [5.866, 7.032, 2.756], [4.265, 3.306, 4.83], [8.952, 10.508, 8.767], [4.858, 5.849, 5.478], [3.838, 10.578, 3.346], [10.618, 7.855, 6.131], [8.301, 8.305, 10.113], [9.836, 3.278, 8.792], [3.25, 8.639, 9.728], [10.108, 0.636, 2.634], [1.06, 4.075, 3.499], [0.606, 10.369, 5.701], [6.459, 3.434, 0.617], [8.302, 6.783, 7.597], [5.894, 7.757, 8.58], [7.416, 10.856, 0.301], [2.839, 1.037, 9.943], [1.769, 5.702, 6.0], [9.379, 3.531, 0.57], [4.1, 3.536, 10.473], [4.4, 9.612, 6.525], [5.275, 9.398, 0.714], [3.412, 7.391, 7.064], [3.098, 2.606, 2.294], [1.636, 3.422, 8.99], [0.963, 3.289, 6.402], [4.896, 0.794, 5.308], [6.843, 9.358, 5.469], [4.259, 8.308, 4.28], [10.841, 5.553, 8.034], [10.508, 9.62, 0.591], [4.187, 6.409, 10.826], [2.804, 1.254, 7.236], [9.679, 1.074, 10.67], [4.924, 0.918, 0.504], [5.449, 1.694, 2.734], [9.26, 3.459, 3.647], [6.407, 9.882, 3.115], [3.197, 5.777, 3.659], [6.601, 3.678, 6.705], [2.231, 1.39, 4.665], [8.312, 8.424, 2.022], [6.598, 0.446, 7.235], [2.231, 5.997, 9.096], [8.061, 6.929, 4.539], [8.829, 5.655, 10.012], [7.831, 0.908, 4.796], [3.396, 7.785, 1.787], [6.691, 4.569, 3.863], [4.6, 4.575, 2.0], [8.659, 1.664, 7.158], [0.301, 0.956, 7.969], [7.609, 2.204, 9.515], [1.055, 9.859, 2.975], [9.246, 9.469, 4.385], [4.68, 10.352, 8.824]], "Ta": [[7.43, 6.83, 9.295], [1.025, 1.219, 6.197], [4.534, 0.519, 7.187], [3.768, 10.452, 10.601]], "Te": [[10.321, 4.531, 10.055], [8.159, 10.69, 6.285], [9.762, 7.278, 1.636], [2.328, 6.87, 10.77], [0.594, 0.074, 1.473]], "Ti": [[8.368, 5.188, 3.893], [5.205, 7.611, 1.138], [2.539, 4.498, 2.509], [3.808, 1.725, 3.948], [6.27, 0.135, 1.715], [9.841, 6.378, 6.754], [2.996, 6.844, 5.357], [5.103, 9.815, 4.657], [6.986, 2.297, 7.838], [0.126, 8.881, 4.683], [1.754, 4.847, 7.695], [4.794, 2.686, 1.352], [4.91, 4.203, 6.276], [9.693, 1.379, 8.775], [2.834, 9.058, 3.001], [3.239, 2.678, 9.07], [5.175, 5.545, 3.529], [10.896, 3.687, 4.87], [8.175, 2.233, 0.385], [4.327, 8.478, 8.133], [5.568, 4.863, 10.646], [8.979, 1.651, 3.578], [7.781, 8.571, 3.873], [8.87, 10.041, 10.475]]}}, "structure_relaxed_by_dft": {"cubic_cell_side_angstrom": 10.948, "positions_angstrom": {"O": [[5.069, 2.058, 8.289], [7.791, 1.532, 2.127], [10.491, 1.829, 5.056], [1.912, 8.16, 4.466], [6.533, 6.518, 0.227], [6.403, 5.022, 9.162], [3.574, 4.065, 7.543], [2.494, 10.016, 1.002], [1.951, 5.258, 0.996], [8.895, 5.75, 2.237], [10.693, 7.557, 3.222], [9.754, 5.122, 5.427], [5.83, 7.007, 2.743], [4.294, 3.341, 4.744], [8.943, 10.581, 8.789], [4.848, 5.864, 5.465], [3.832, 10.602, 3.339], [10.653, 7.878, 6.132], [8.3, 8.35, 10.138], [9.842, 3.322, 8.858], [3.297, 8.593, 9.774], [10.192, 0.735, 2.631], [1.065, 4.064, 3.521], [0.672, 10.392, 5.703], [6.47, 3.405, 0.651], [8.355, 6.77, 7.641], [5.913, 7.718, 8.605], [7.433, 10.914, 0.318], [2.838, 1.013, 9.991], [1.798, 5.72, 6.017], [9.389, 3.537, 0.59], [4.132, 3.5, 10.494], [4.508, 9.626, 6.54], [5.28, 9.412, 0.739], [3.426, 7.439, 7.034], [3.099, 2.601, 2.278], [1.644, 3.423, 9.028], [0.968, 3.304, 6.419], [4.866, 0.796, 5.315], [6.885, 9.436, 5.474], [4.254, 8.339, 4.275], [10.911, 5.572, 8.056], [10.487, 9.672, 0.624], [4.213, 6.375, 10.86], [2.803, 1.236, 7.276], [9.697, 1.097, 10.704], [4.937, 0.89, 0.494], [5.443, 1.671, 2.712], [9.272, 3.484, 3.675], [6.409, 9.902, 3.136], [3.207, 5.782, 3.643], [6.537, 3.687, 6.738], [2.235, 1.442, 4.68], [8.293, 8.441, 2.049], [6.607, 0.485, 7.257], [2.322, 5.981, 9.083], [8.091, 6.986, 4.536], [8.92, 5.715, 10.08], [7.826, 0.966, 4.81], [3.393, 7.78, 1.761], [6.732, 4.607, 3.909], [4.613, 4.552, 1.987], [8.641, 1.732, 7.192], [0.257, 0.986, 7.972], [7.622, 2.2, 9.57], [1.053, 9.904, 2.967], [9.3, 9.56, 4.389], [4.645, 10.344, 8.838]], "Ta": [[7.474, 6.83, 9.34], [1.031, 1.222, 6.218], [4.552, 0.512, 7.207], [3.786, 10.442, 10.634]], "Te": [[10.356, 4.528, 10.146], [8.163, 10.792, 6.29], [9.761, 7.337, 1.642], [2.37, 6.863, 10.749], [0.595, 0.082, 1.468]], "Ti": [[8.405, 5.246, 3.919], [5.214, 7.602, 1.137], [2.542, 4.495, 2.504], [3.807, 1.725, 3.933], [6.265, 0.131, 1.736], [9.902, 6.396, 6.792], [3.008, 6.859, 5.323], [5.099, 9.848, 4.659], [6.973, 2.339, 7.9], [0.142, 8.907, 4.691], [1.759, 4.836, 7.689], [4.77, 2.668, 1.317], [4.873, 4.212, 6.242], [9.688, 1.421, 8.804], [2.827, 9.076, 2.97], [3.226, 2.639, 9.098], [5.183, 5.5, 3.52], [10.919, 3.7, 4.884], [8.184, 2.223, 0.417], [4.358, 8.462, 8.137], [5.611, 4.843, 10.699], [9.007, 1.684, 3.592], [7.837, 8.651, 3.907], [8.87, 10.093, 10.497]]}}, "run_times": ["melt and quench on the learned potential PET-MAD-S 1.6 (with VASP's single points, to correct its pressure), 6 runs (98 to 101 atoms): 5,532 to 7,278 s each on 4 vCPUs (AMD EPYC).", "r²SCAN+rVV10 relaxation in VASP, 6 runs (98 to 101 atoms): 608 to 3,008 s each on 16 vCPUs (AMD EPYC).", "r²SCAN response to a field in VASP, 4 runs (98 to 101 atoms): 1,251 to 1,910 s each on 16 vCPUs (AMD EPYC, Intel Xeon).", "r²SCAN+rVV10 force constants in VASP, 4 runs (98 to 101 atoms): 485 to 988 s each on 16 vCPUs (AMD EPYC, Intel Xeon).", "r²SCAN+rVV10 elastic constants in VASP, 4 runs (98 to 101 atoms): 881 to 1,637 s each on 16 vCPUs (AMD EPYC, Intel Xeon).", "HSE06 levels in VASP, 4 runs (98 to 101 atoms): 207 to 288 s each on 16 vCPUs (AMD EPYC, Intel Xeon).", "r²SCAN optical spectrum in VASP, 4 runs (98 to 101 atoms): 610 to 878 s each on 16 vCPUs (AMD EPYC).", "r²SCAN+rVV10 elastic constants in VASP, with no result, 2 runs: 898 to 1,762 s each on 16 vCPUs (AMD EPYC)."]}